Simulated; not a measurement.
{"formula": "Hf4GaAsN2", "space_group": "P-6m2", "property": "optical response and colour of a metal", "method": {"name": "r²SCAN", "program": "dft", "known_error": "In our tests on 21 metals, its reflectance near 633 nm missed the measured one by 4 percentage points in the median, but by 19 to 28 in copper, TiN and AuAl₂, and in an earlier test by 38 in VN."}, "notes": ["The spectrum is that of independent particles, without local fields or spin–orbit coupling. The free electrons' damping isn't calculated, but taken as 0.1 eV. The transitions between bands are smeared by 0.1 eV, and their lifetimes, which would smooth peaks and dips, are left out.", "A reflectance is a flat surface's at normal incidence, and the colour is that of its mirror reflection in daylight. They and ε are means over polarisations. The film is free-standing and has that mean ε, and the sunlight is AM1.5G. The sphere is far smaller than the wavelength, and a value for a range is a mean over photon energy. The dip is the lowest clear local minimum from 390 to 750 nm, and its place is only rough.", "The lowest plasmon is taken as the first energy at which ε₁ rises through zero with an ε₂ under 2, or under 5 if that zero is sharp. The strongest peak of energy loss can lie far higher. Over 8 eV ε₁ often grazes zero, so the plasmon can be many eV wide, and another zero could have counted. Its energy hasn't been tested against measurement."], "structure": {"cell": {"a": 3.31, "c": 12.933}, "sites": [["Hf", "2g", 0, 0, 0.3553], ["Hf", "2h", "1/3", "2/3", 0.1661], ["Ga", "1a", 0, 0, 0], ["As", "1d", "1/3", "2/3", 0.5], ["N", "2i", "2/3", "1/3", 0.2592]], "relaxed_in": "r²SCAN", "starting_structure": "a calculated one from the Open Quantum Materials Database"}, "values": {"unscreened_plasma_energy_of_free_electrons_eV": 3.63, "least_unscreened_plasma_energy_over_polarisations_eV": 2.66, "polarisation_of_plasmon_and_onset": "across c", "lowest_plasmon_eV": 19.34, "interband_onset_eV": null, "reflectance_percent": {"450 nm": 57, "550 nm": 51, "633 nm": 52, "650 nm": 52}, "permittivity_at_633_nm": {"ε1": 2.1, "ε2": 19}, "dip_in_reflectance": {"wavelength_nm": 520, "reflectance_percent": 51}, "interband_ε2": {"0.5 eV": 55, "0.75 eV": 40, "1 eV": 36, "1.25 eV": 29, "1.5 eV": 25, "2 eV": 19, "3 eV": 14, "5 eV": 6.3}, "colour_CIELAB": {"L*": 77, "a*": 3, "b*": -4, "C*": 5}, "sunlight_absorbed_by_an_opaque_piece_percent": 43, "daylight_through_a_10_nm_film_percent": 24, "width_of_hyperbolic_range_eV": 0.0, "absorption_of_a_small_sphere_in_water_um2_per_um3": {"400 to 700 nm": 14, "700 to 1350 nm": 5.2}, "mean_interband_ε2_from_800_to_2500_nm": 35}, "ground_state": {"method": "r²SCAN", "program": "dft", "energy_above_hull_meV_per_atom": 112, "magnetic_order": "none"}, "notes_on_the_results": {"notes": ["The free electrons' plasma energy is 3.63 eV (4.0 across c and 2.7 along c). The plasmon is given for light polarised across c, where the crystal conducts best. That polarisation's ε₁ first rises through zero at 2.27 eV, but with an ε₂ of 17 that is too damped to count as a plasmon. The lowest zero that is sharp, or has little loss, is the plasmon at 19.34 eV.", "For light polarised across c, the ε₂ of the transitions between bands is already over 1 at 0.3 eV, the lowest energy that is looked at, so no onset is given. A clear window, in which it stays under 1 just above the plasmon, is looked for only where the plasmon lies under 5 eV.", "At 633 nm, by axis, ε is −0.97 + 20i across c and 8.3 + 17i along c. Depending on the polarisation, it reflects 55% across c and 46% along c, a contrast of 8 points by the unrounded values.", "The absorption of a small sphere of it in water has no strong, clear peak between 0.5 and 5 eV, but rises to 68 μm² per μm³ by 5 eV. The sphere's plasmon needs ε₁ near −3.5 and a small ε₂.", "From 0.87 eV to 2.27 eV, ε₁ is negative for one polarisation and positive for another, and that is the widest of several such stretches. But to count as hyperbolic it has to be larger in size than ε₂ in both, and no such range is 0.05 eV wide. Within that stretch it comes nearest at 1.68 eV, where ε is −3.5 + 24i across c and 5.2 + 18i along c."]}, "run_times": {"this_property": ["r²SCAN single point with independent-particle optics (8 atoms, 676 k-points, 131 bands, k·p interpolation between the k-points): 90 s on 4 vCPUs (AMD EPYC)."]}}